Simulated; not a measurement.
{"formula": "K2WCl6", "space_group": "C2/m", "property": "relaxed structure and formation energy", "method": {"name": "r²SCAN+U+rVV10 (U = 3 eV on W)", "program": "dft", "known_error": "On oxides and halides with a U in our tests, it missed measured formation enthalpies by 0.03 eV per atom and volumes by 2% on average. Its competing phases and elements may have used one too. Put on one zero, their energies agreed within 0.13 meV per atom in nine of ten, but about one magnetic run in fifty ended in another state."}, "notes": ["A learned potential took the relaxation's first steps, and DFT finished it. No distortion of lower symmetry was looked for, except any that an order of spins or orbitals brings, so the crystal may be unstable against one.", "The values with spin–orbit coupling rest on a further run, with no atom moved and the spins started along c. All the others leave it out.", "The hull is built from a list of measured and predicted phases of these elements, in the same method. Most of those were relaxed by a learned potential and then loosely by DFT, which in a few left the potential's cell as it was.", "The energies of the metals with a U, and of O₂, F₂ and Cl₂, each have a shift that is fitted to measured formation enthalpies.", "A label such as Cl1 counts that element's sites, in the structure's order.", "The formation energy is relative to bcc K, W's fitted energy and Cl₂'s fitted energy.", "Its gap is called direct or indirect in the zone of the magnetic cell, which is twice as large as the crystal's primitive cell and folds its bands.", "The formation energy isn't corrected for spin–orbit coupling.", "The magnetic orders were compared without spin–orbit coupling, which is strong on W, and can change which is lowest.", "r²SCAN+U+rVV10 can choose the wrong magnetic order, or give one to a crystal that really has none.", "With a U, an order of the d orbitals can distort a crystal far more than it really does."], "caution": "Some of these results are doubtful; see the notes after them.", "values": {"formation_energy_eV_per_atom": -1.649, "energy_above_hull_meV_per_atom": 0, "band_gap_eV": 1.6, "gap_is_direct": false, "least_direct_gap_eV": 1.82, "density_g_per_cm3": 3.36, "volume_Å3_per_atom": 26.08, "magnetic_order": "antiferromagnetic", "kind_of_order_is_decided_in_this_method": true, "net_moment_μB_per_formula_unit": 0.0, "band_gap_with_spin_orbit_eV": 1.59, "dimensions_of_bonding": 3, "is_polar": false, "nearest_neighbours_Å": {"W–Cl": 2.38, "K–Cl": 3.18}, "neighbours": {"K": "11 Cl at 3.18 to 3.62 Å [1 more Cl at 4.00 Å]", "W": "6 Cl (2 at 2.38 and 4 at 2.40 Å) [WCl₆ octahedron]", "Cl1": "1 W at 2.38 Å and 3 K (1 at 3.18 and 2 at 3.48 Å)", "Cl2": "1 W at 2.40 Å and 4 K (2 at 3.28, 1 at 3.59 and 1 at 3.62 Å)"}, "lowest_mixture_of_other_formulas": [{"formula": "KWCl6", "space_group": "C2/c", "share_of_atoms": 0.444, "formation_energy_eV_per_atom": -1.325, "structure_is_from": "the Materials Project"}, {"formula": "K3W2Cl9", "space_group": "R3", "share_of_atoms": 0.389, "formation_energy_eV_per_atom": -1.595, "structure_is_from": "our own calculations"}, {"formula": "KCl", "space_group": "Fm-3m", "share_of_atoms": 0.167, "formation_energy_eV_per_atom": -2.232, "structure_is_from": "the Materials Project"}], "energy_above_that_mixture_meV_per_atom": -67}, "measured": ["Measured on K2WCl6 (Fm-3m): formation enthalpy -1380 kJ/mol (single crystal, 298 K).", "Measured on K2WCl6 (Fm-3m): formation enthalpy -1380 kJ/mol, or -1.589 eV/atom (single crystal, 298 K)."], "structure": {"cell": {"a": 11.805, "b": 6.932, "c": 7.177, "beta": 126.92}, "sites": [["K", "4i", 0.2476, 0, 0.7411], ["W", "2a", 0, 0, 0], ["Cl", "4i", 0.2487, 0, 0.299], ["Cl", "8j", 0.029, 0.2426, 0.7924]], "relaxed_in": "r²SCAN+U+rVV10 (U = 3 eV on W)", "before_relaxation": {"source": "a calculated one from the Materials Project", "space_group": "Fm-3m", "cell": {"a": 9.837}, "sites": [["K", "8c", 0.25, 0.25, 0.25], ["W", "4a", 0, 0, 0], ["Cl", "24e", 0.2421, 0, 0]]}}, "notes_on_the_results": {"notes": ["The crystal's relaxation began in space group Fm-3m with 9 atoms in the primitive cell, and didn't keep that symmetry.", "Another structure of this formula, one from the Materials Project in space group Fm-3m, lies 3 meV per atom above the crystal, which counts as a tie, and has nearly the same volume.", "Occupations of the d shells' natural orbitals, out of 1 for each spin, with U = 3 eV on W: W, majority 0.99, 0.98, 0.41, 0.39, 0.24 and minority 0.37, 0.36, 0.18, 0.15, 0.14.", "The electrons with a U may settle in several states, and this is the lowest that a search found in this cell. The orbitals with a U have less symmetry than the starting structure, and the atoms were free to follow.", "The gap in r²SCAN+U+rVV10 may be too narrow, but a U on Mo or W can also open a gap in a crystal that is really a metal."]}, "run_times": {"relaxation_and_ground_state": ["r²SCAN+U+rVV10 single point, 2 runs (9 atoms, spin-polarised): 16 s (4×4×4 k-mesh) and 24 s (50 k-points) on 4 vCPUs (Intel Xeon).", "r²SCAN+U+rVV10 search for the lowest filling of the orbitals, 3 runs (spin-polarised, light settings): from 32 s (18 atoms, 8 k-points) to 1.8 min (9 atoms, 16 k-points) on 4 vCPUs, summing to 3.4 min.", "r²SCAN+U+rVV10 single point, 12 runs (9 atoms): from 7 s (48 k-points, light settings) to 10 s (50 k-points, spin-polarised) on 4 vCPUs, summing to 1.8 min.", "r²SCAN+U+rVV10 single point, 10 runs (spin-polarised): from 6 s (18 atoms, 24 k-points, light settings) to 20 s (18 atoms, 96 k-points) on 16 vCPUs (AMD EPYC), summing to 85 s.", "r²SCAN+U+rVV10 relaxation (9 atoms, 4×4×4 k-mesh, spin-polarised, 5 steps): 19 s on 4 vCPUs (AMD EPYC).", "r²SCAN+U+rVV10 relaxation, 2 runs (9 atoms, 50 k-points, spin-polarised): 7 s (5 steps) and 25 s (11 steps) on 16 vCPUs (AMD EPYC).", "r²SCAN+U+rVV10 single point with band energies, 3 runs (18 atoms, 96 k-points, spin-polarised): from 20 s (bands at 15 k-points) to 33 s (bands at 88 k-points) on 16 vCPUs (AMD EPYC), summing to 75 s.", "r²SCAN+U+rVV10+SOC single point with band energies (18 atoms, 18 k-points, bands at 14 k-points): 3.2 min on 16 vCPUs (AMD EPYC).", "Together these used 2.1 vCPU-hours."]}}